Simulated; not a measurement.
{"material": "amorphous Si₁O₀.₄₄N₁.₀₄ on Ge", "family": "amorphous insulators on silicon, germanium and other cubic channels", "design": {"channel": "Ge", "host": "Si", "guest": "Si", "share": 0.4, "nitrogen": 0.7}, "what": "one periodic stack of amorphous Si₁O₀.₄₄N₁.₀₄ and Ge(001), with two interfaces", "formula": "Ge88N76O32Si65", "method": "A stack is periodic, with two abrupt interfaces on Ge(001), and has no native oxide, interlayer, hydrogen or fixed charge. The insulator has just enough extra anions to take the electrons of the faces' cut bonds. The insulator was melted and quenched between the faces by the learned potential PET-MAD, with every mass set to 25 u, under restraints that keep the channel whole, its back bonds free of anions, the anions apart and the film unpolarised. Then r²SCAN relaxed it for up to about eight steps at one k-point, with the channel's inner planes held, and lined up the two sides by the potentials at their atoms. The insulator's edges are medians over 5 cells of the glass alone, which PET-MAD quenched and r²SCAN relaxed. They are from PBE0 with 1/ε∞ of exact exchange, in one snapshot of PET-MAD's zero-point and 300 K vibrations. The channel's edges are HSE06's at r²SCAN's lattice, with the valence edge raised as spin–orbit coupling raises r²SCAN's. The code is our DFT code, but for the channel's lattice and spin–orbit shift and the glass's ε∞, which are VASP's.", "check_against_measurements": {"summary": "This method failed its check, against internal photoemission from one group on 12 channels and photoemission from seven groups on silicon. Between channels, a change in the insulator's conduction edge over the channel's valence edge was 0.68 eV off (root mean square), where 0.5 was allowed and predicting no change gives 0.70. A change of insulator was 0.69 eV off for electrons, against 0.64, and 0.87 for holes, against 0.92. Without silica, both were about twice as far off as predicting no change. Against internal photoemission, the conduction edges of insulators other than silica lay 0.5 eV too low on silicon, on average, and 0.5 eV too high on germanium. Barriers for holes were 0.7 eV too high on average, and Al₂O₃'s and HfO₂'s on silicon 0.9 to 2.3 eV too high. Nine of the alloy channels weren't compared, SiGe among them. The channel's gap, which the barrier for electrons subtracts, is unchecked, as are the density, the permittivity and the bonds.", "properties": {}}, "caveats": ["The potential feels no long-range field, and it sets where the ions near the interface end up, and so the interface's dipole. Melting eight pairs again in r²SCAN moved their mean barriers by up to 0.7 eV, and the standard errors leave that out.", "A stack has a gap if r²SCAN gives it over 0.3 eV at its one k-point. The others are averaged in, and the mean is unsound if they are the majority.", "By our own rule, a cell is partly crystallised if its cations' strongest Bragg peak is over half a perfect crystal's. Glassy ones have 0.15 to 0.4 of it, and some lie between.", "The hybrid's gaps of these glasses can miss those of real films by about 2 eV either way. Silica's is 9.9 eV against a measured 8.9 (Afanas'ev and Stesmans, 2000)."], "this_stack": {"electron_barrier_ev": null, "hole_barrier_ev": null, "r2scan_gap_at_one_k_point_ev": 0.051}, "mean_of_all_stacks": {"electron_barrier_ev": null, "hole_barrier_ev": null, "percent_with_a_gap": 10.0}, "partly_crystallised": false, "strongest_bragg_peak_of_the_cations": 0.237, "mean_atom_of_the_channel_faces": {"bonds_to_insulator_anions": 1.812, "bonds_to_insulator_cations": 0.5, "bonds_along_the_face": 0.0, "share_with_under_four_bonds": 0.188}, "largest_force_left_ev_angstrom": 0.08, "quench_ps": 13.8, "structure_from_learned_potential": {"lattice_angstrom": [[11.361, 0.0, 0.0], [0.0, 11.361, 0.0], [0.0, 0.0, 32.671]], "sites_fractional": [["Ge", 0.0082, 0.0286, 0.4289], ["Ge", 0.2441, 0.2368, 0.4285], ["Ge", 0.0022, 0.5171, 0.4308], ["Ge", 0.1753, 0.7499, 0.4432], ["Ge", 0.5383, 0.0096, 0.4322], ["Ge", 0.6986, 0.2069, 0.4373], ["Ge", 0.4977, 0.5151, 0.43], ["Ge", 0.7352, 0.7141, 0.4399], ["Ge", 0.1221, 0.3753, 0.3896], ["Ge", 0.3843, 0.1125, 0.3914], ["Ge", 0.1083, 0.8771, 0.3871], ["Ge", 0.3468, 0.6422, 0.3983], ["Ge", 0.6146, 0.3669, 0.3912], ["Ge", 0.8581, 0.1335, 0.3916], ["Ge", 0.6384, 0.8627, 0.3924], ["Ge", 0.8631, 0.6193, 0.3872], ["Ge", 0.9934, 0.2501, 0.348], ["Ge", 0.2491, 0.9954, 0.348], ["Ge", 0.9904, 0.7461, 0.346], ["Ge", 0.2503, 0.5044, 0.3493], ["Ge", 0.4951, 0.246, 0.3469], ["Ge", 0.7516, 0.9953, 0.3478], ["Ge", 0.4931, 0.7484, 0.3512], ["Ge", 0.7422, 0.4902, 0.347], ["Ge", 0.125, 0.125, 0.3043], ["Ge", 0.375, 0.375, 0.3043], ["Ge", 0.125, 0.625, 0.3043], ["Ge", 0.375, 0.875, 0.3043], ["Ge", 0.625, 0.125, 0.3043], ["Ge", 0.875, 0.375, 0.3043], ["Ge", 0.625, 0.625, 0.3043], ["Ge", 0.875, 0.875, 0.3043], ["Ge", 0.0, 0.0, 0.2608], ["Ge", 0.25, 0.25, 0.2608], ["Ge", 0.0, 0.5, 0.2608], ["Ge", 0.25, 0.75, 0.2608], ["Ge", 0.5, 0.0, 0.2608], ["Ge", 0.75, 0.25, 0.2608], ["Ge", 0.5, 0.5, 0.2608], ["Ge", 0.75, 0.75, 0.2608], ["Ge", 0.125, 0.375, 0.2173], ["Ge", 0.375, 0.125, 0.2173], ["Ge", 0.125, 0.875, 0.2173], ["Ge", 0.375, 0.625, 0.2173], ["Ge", 0.625, 0.375, 0.2173], ["Ge", 0.875, 0.125, 0.2173], ["Ge", 0.625, 0.875, 0.2173], ["Ge", 0.875, 0.625, 0.2173], ["Ge", 0.0, 0.25, 0.1739], ["Ge", 0.25, 0.0, 0.1739], ["Ge", 0.0, 0.75, 0.1739], ["Ge", 0.25, 0.5, 0.1739], ["Ge", 0.5, 0.25, 0.1739], ["Ge", 0.75, 0.0, 0.1739], ["Ge", 0.5, 0.75, 0.1739], ["Ge", 0.75, 0.5, 0.1739], ["Ge", 0.125, 0.125, 0.1304], ["Ge", 0.375, 0.375, 0.1304], ["Ge", 0.125, 0.625, 0.1304], ["Ge", 0.375, 0.875, 0.1304], ["Ge", 0.625, 0.125, 0.1304], ["Ge", 0.875, 0.375, 0.1304], ["Ge", 0.625, 0.625, 0.1304], ["Ge", 0.875, 0.875, 0.1304], ["Ge", 0.0067, 0.9993, 0.0866], ["Ge", 0.2567, 0.2466, 0.088], ["Ge", 0.0041, 0.5032, 0.0825], ["Ge", 0.2578, 0.7456, 0.083], ["Ge", 0.5102, 0.9922, 0.0841], ["Ge", 0.7552, 0.2513, 0.0856], ["Ge", 0.5057, 0.499, 0.0855], ["Ge", 0.7564, 0.7494, 0.0852], ["Ge", 0.1549, 0.3839, 0.0435], ["Ge", 0.3829, 0.1222, 0.0444], ["Ge", 0.137, 0.8816, 0.0415], ["Ge", 0.4001, 0.631, 0.0381], ["Ge", 0.6365, 0.3794, 0.0413], ["Ge", 0.8982, 0.1402, 0.0441], ["Ge", 0.6452, 0.8747, 0.0369], ["Ge", 0.89, 0.6487, 0.037], ["Ge", 0.0612, 0.2338, 0.0008], ["Ge", 0.2574, 0.0141, 0.9958], ["Ge", 0.0005, 0.8108, 0.9881], ["Ge", 0.3005, 0.481, 0.994], ["Ge", 0.4944, 0.2572, 0.0009], ["Ge", 0.7926, 0.0101, 0.9982], ["Ge", 0.5433, 0.7353, 0.9878], ["Ge", 0.752, 0.522, 0.9976], ["O", 0.11, 0.9068, 0.7735], ["Si", 0.8941, 0.6613, 0.5907], ["N", 0.1278, 0.0317, 0.7048], ["O", 0.3122, 0.8947, 0.6372], ["Si", 0.2063, 0.661, 0.8268], ["N", 0.119, 0.1252, 0.53], ["N", 0.9061, 0.0901, 0.6793], ["O", 0.4777, 0.6772, 0.5864], ["Si", 0.6194, 0.9516, 0.5102], ["Si", 0.5445, 0.3513, 0.6336], ["N", 0.6225, 0.6216, 0.6495], ["Si", 0.9334, 0.6394, 0.4939], ["O", 0.1352, 0.6186, 0.8668], ["N", 0.8923, 0.7838, 0.8069], ["N", 0.2311, 0.8595, 0.4796], ["Si", 0.492, 0.6083, 0.6307], ["Si", 0.2796, 0.1586, 0.8476], ["Si", 0.8628, 0.9419, 0.6795], ["Si", 0.7551, 0.4468, 0.5761], ["O", 0.9936, 0.298, 0.49], ["Si", 0.1543, 0.9211, 0.8207], ["Si", 0.4403, 0.6443, 0.7886], ["Si", 0.4458, 0.1821, 0.6918], ["N", 0.1323, 0.1273, 0.4512], ["N", 0.3209, 0.0837, 0.5797], ["Si", 0.4045, 0.1097, 0.5306], ["Si", 0.3663, 0.42, 0.8405], ["Si", 0.5161, 0.8128, 0.5769], ["Si", 0.9201, 0.8469, 0.8548], ["N", 0.4013, 0.369, 0.9747], ["N", 0.9208, 0.0695, 0.7605], ["N", 0.7094, 0.9363, 0.6827], ["O", 0.8473, 0.3673, 0.548], ["O", 0.9386, 0.7335, 0.8838], ["N", 0.5081, 0.0527, 0.6688], ["O", 0.3578, 0.9527, 0.9582], ["N", 0.8246, 0.6312, 0.7566], ["N", 0.2327, 0.1673, 0.8947], ["N", 0.2984, 0.1887, 0.6751], ["Si", 0.6873, 0.1241, 0.8346], ["N", 0.6494, 0.9719, 0.8356], ["Si", 0.9346, 0.6347, 0.7957], ["Si", 0.4667, 0.8858, 0.9373], ["N", 0.1007, 0.6495, 0.7858], ["N", 0.6172, 0.6042, 0.4576], ["N", 0.146, 0.6454, 0.6965], ["Si", 0.6124, 0.3484, 0.8031], ["N", 0.9125, 0.9345, 0.9677], ["Si", 0.9308, 0.1931, 0.7898], ["O", 0.7309, 0.0009, 0.6052], ["O", 0.8404, 0.4202, 0.9681], ["O", 0.4927, 0.2357, 0.6104], ["Si", 0.8576, 0.1664, 0.7208], ["N", 0.5062, 0.9015, 0.4757], ["Si", 0.6046, 0.9146, 0.7237], ["N", 0.8358, 0.5369, 0.6098], ["N", 0.5847, 0.9706, 0.9207], ["N", 0.9271, 0.2842, 0.7445], ["N", 0.3883, 0.6395, 0.6681], ["Si", 0.5191, 0.7332, 0.8697], ["Si", 0.9949, 0.6052, 0.8783], ["Si", 0.2954, 0.9266, 0.5887], ["N", 0.6563, 0.4075, 0.7591], ["N", 0.2189, 0.5696, 0.614], ["N", 0.2595, 0.3205, 0.6067], ["N", 0.5295, 0.9794, 0.7659], ["O", 0.2092, 0.0506, 0.8224], ["O", 0.6557, 0.1642, 0.8815], ["O", 0.5945, 0.415, 0.9242], ["N", 0.9738, 0.9299, 0.639], ["O", 0.5409, 0.0673, 0.529], ["O", 0.525, 0.601, 0.8877], ["N", 0.7664, 0.0962, 0.9497], ["N", 0.2704, 0.3101, 0.8257], ["N", 0.0676, 0.6412, 0.4626], ["Si", 0.2955, 0.4639, 0.5949], ["Si", 0.6319, 0.9888, 0.6419], ["N", 0.0327, 0.2467, 0.8238], ["N", 0.9179, 0.8658, 0.7219], ["Si", 0.828, 0.7913, 0.7587], ["N", 0.3186, 0.0429, 0.4962], ["N", 0.1478, 0.1129, 0.9736], ["N", 0.7174, 0.1975, 0.7126], ["O", 0.4473, 0.4651, 0.6151], ["Si", 0.1217, 0.6097, 0.946], ["O", 0.3984, 0.3797, 0.8875], ["N", 0.9216, 0.5403, 0.8369], ["Si", 0.0112, 0.8723, 0.5929], ["N", 0.4669, 0.4483, 0.4828], ["N", 0.3867, 0.8632, 0.5517], ["Si", 0.1491, 0.3072, 0.7967], ["Si", 0.1529, 0.09, 0.5788], ["O", 0.2364, 0.8031, 0.8289], ["Si", 0.7644, 0.8823, 0.5776], ["N", 0.6777, 0.3923, 0.6175], ["Si", 0.3548, 0.3748, 0.5102], ["N", 0.2455, 0.5408, 0.9488], ["Si", 0.9455, 0.3978, 0.9346], ["N", 0.8962, 0.5007, 0.4747], ["N", 0.5314, 0.3117, 0.6837], ["Si", 0.242, 0.1378, 0.7228], ["Si", 0.681, 0.9153, 0.8834], ["O", 0.0176, 0.7302, 0.5999], ["N", 0.5246, 0.2072, 0.9469], ["N", 0.0989, 0.7499, 0.9529], ["O", 0.6529, 0.7765, 0.8808], ["Si", 0.8748, 0.907, 0.5005], ["N", 0.1594, 0.2207, 0.7534], ["O", 0.9222, 0.6302, 0.5423], ["O", 0.107, 0.4197, 0.7667], ["Si", 0.5942, 0.8803, 0.7988], ["Si", 0.7247, 0.5177, 0.6474], ["N", 0.6014, 0.1975, 0.799], ["N", 0.3357, 0.5709, 0.8231], ["N", 0.0079, 0.9579, 0.4793], ["O", 0.7535, 0.5476, 0.8927], ["Si", 0.59, 0.5229, 0.5014], ["N", 0.6389, 0.849, 0.5482], ["N", 0.3355, 0.6852, 0.7511], ["N", 0.649, 0.6176, 0.9648], ["O", 0.4886, 0.4107, 0.8146], ["N", 0.8896, 0.3489, 0.8882], ["Si", 0.3651, 0.229, 0.5897], ["Si", 0.8845, 0.0234, 0.9243], ["Si", 0.3674, 0.8995, 0.4994], ["O", 0.4266, 0.8108, 0.8966], ["Si", 0.1164, 0.2317, 0.4943], ["N", 0.4871, 0.8335, 0.7013], ["Si", 0.2405, 0.6157, 0.6605], ["N", 0.5467, 0.6173, 0.7464], ["O", 0.7112, 0.3948, 0.8351], ["N", 0.5103, 0.7557, 0.8175], ["N", 0.8302, 0.1717, 0.8294], ["N", 0.0958, 0.3394, 0.679], ["N", 0.1466, 0.9358, 0.5775], ["N", 0.7489, 0.9817, 0.488], ["Si", 0.6956, 0.5451, 0.7411], ["Si", 0.0423, 0.0553, 0.6607], ["Si", 0.1604, 0.0075, 0.4922], ["O", 0.3097, 0.4683, 0.5446], ["Si", 0.9353, 0.2198, 0.8651], ["N", 0.9, 0.9021, 0.5534], ["Si", 0.4489, 0.6905, 0.7135], ["N", 0.0057, 0.5342, 0.9235], ["Si", 0.6678, 0.3343, 0.7129], ["Si", 0.8699, 0.3676, 0.4992], ["N", 0.3986, 0.2562, 0.5383], ["Si", 0.8137, 0.4539, 0.8612], ["Si", 0.6299, 0.5505, 0.9177], ["N", 0.1084, 0.1447, 0.6241], ["Si", 0.4773, 0.1129, 0.7838], ["O", 0.7645, 0.2968, 0.4758], ["Si", 0.186, 0.2634, 0.6501], ["Si", 0.4403, 0.9136, 0.6605], ["O", 0.0427, 0.9178, 0.851], ["O", 0.7924, 0.7612, 0.6021], ["N", 0.7351, 0.4681, 0.6957], ["N", 0.5351, 0.8881, 0.6206], ["Si", 0.4704, 0.3442, 0.9285], ["N", 0.8484, 0.7591, 0.4783], ["N", 0.6685, 0.5076, 0.5404], ["N", 0.2403, 0.3162, 0.4795], ["N", 0.984, 0.1188, 0.9017], ["Si", 0.0672, 0.3258, 0.7286], ["Si", 0.6294, 0.1169, 0.9278], ["N", 0.6868, 0.837, 0.7588], ["Si", 0.1179, 0.1714, 0.9249], ["O", 0.4087, 0.1171, 0.8282], ["Si", 0.0224, 0.9723, 0.7418], ["Si", 0.1877, 0.6575, 0.7438], ["N", 0.8296, 0.9363, 0.8851], ["N", 0.3936, 0.1503, 0.7408], ["N", 0.0493, 0.2983, 0.9493]]}, "structure_after_r2scan": {"lattice_angstrom": [[11.361, 0.0, 0.0], [0.0, 11.361, 0.0], [0.0, 0.0, 32.671]], "sites_fractional": [["Ge", 0.9992, 0.0254, 0.4311], ["Ge", 0.2362, 0.2337, 0.431], ["Ge", 0.9959, 0.514, 0.434], ["Ge", 0.1653, 0.7478, 0.4466], ["Ge", 0.5309, 0.0042, 0.4341], ["Ge", 0.6887, 0.2027, 0.44], ["Ge", 0.4909, 0.5128, 0.432], ["Ge", 0.7282, 0.7103, 0.4421], ["Ge", 0.1176, 0.374, 0.3911], ["Ge", 0.3797, 0.1123, 0.3931], ["Ge", 0.1033, 0.8762, 0.3888], ["Ge", 0.3422, 0.64, 0.3992], ["Ge", 0.6118, 0.3665, 0.3931], ["Ge", 0.8513, 0.1331, 0.3932], ["Ge", 0.6342, 0.8599, 0.3937], ["Ge", 0.8593, 0.6171, 0.3889], ["Ge", 0.9904, 0.2477, 0.3491], ["Ge", 0.2462, 0.993, 0.3491], ["Ge", 0.988, 0.7435, 0.3469], ["Ge", 0.2473, 0.5023, 0.3498], ["Ge", 0.4939, 0.2452, 0.3478], ["Ge", 0.7493, 0.9929, 0.3485], ["Ge", 0.4905, 0.7466, 0.3517], ["Ge", 0.7395, 0.4884, 0.3478], ["Ge", 0.125, 0.125, 0.3043], ["Ge", 0.375, 0.375, 0.3043], ["Ge", 0.125, 0.625, 0.3043], ["Ge", 0.375, 0.875, 0.3043], ["Ge", 0.625, 0.125, 0.3043], ["Ge", 0.875, 0.375, 0.3043], ["Ge", 0.625, 0.625, 0.3043], ["Ge", 0.875, 0.875, 0.3043], ["Ge", 0.0, 0.0, 0.2608], ["Ge", 0.25, 0.25, 0.2608], ["Ge", 0.0, 0.5, 0.2608], ["Ge", 0.25, 0.75, 0.2608], ["Ge", 0.5, 0.0, 0.2608], ["Ge", 0.75, 0.25, 0.2608], ["Ge", 0.5, 0.5, 0.2608], ["Ge", 0.75, 0.75, 0.2608], ["Ge", 0.125, 0.375, 0.2173], ["Ge", 0.375, 0.125, 0.2173], ["Ge", 0.125, 0.875, 0.2173], ["Ge", 0.375, 0.625, 0.2173], ["Ge", 0.625, 0.375, 0.2173], ["Ge", 0.875, 0.125, 0.2173], ["Ge", 0.625, 0.875, 0.2173], ["Ge", 0.875, 0.625, 0.2173], ["Ge", 0.0, 0.25, 0.1739], ["Ge", 0.25, 0.0, 0.1739], ["Ge", 0.0, 0.75, 0.1739], ["Ge", 0.25, 0.5, 0.1739], ["Ge", 0.5, 0.25, 0.1739], ["Ge", 0.75, 0.0, 0.1739], ["Ge", 0.5, 0.75, 0.1739], ["Ge", 0.75, 0.5, 0.1739], ["Ge", 0.125, 0.125, 0.1304], ["Ge", 0.375, 0.375, 0.1304], ["Ge", 0.125, 0.625, 0.1304], ["Ge", 0.375, 0.875, 0.1304], ["Ge", 0.625, 0.125, 0.1304], ["Ge", 0.875, 0.375, 0.1304], ["Ge", 0.625, 0.625, 0.1304], ["Ge", 0.875, 0.875, 0.1304], ["Ge", 0.0058, 0.9992, 0.0879], ["Ge", 0.2553, 0.2462, 0.0893], ["Ge", 0.0022, 0.5038, 0.0838], ["Ge", 0.2569, 0.7448, 0.0844], ["Ge", 0.509, 0.9902, 0.0856], ["Ge", 0.7545, 0.2513, 0.0871], ["Ge", 0.5048, 0.4971, 0.0864], ["Ge", 0.7558, 0.7486, 0.0861], ["Ge", 0.1476, 0.3807, 0.0453], ["Ge", 0.3791, 0.1188, 0.0467], ["Ge", 0.1326, 0.8782, 0.0432], ["Ge", 0.3955, 0.628, 0.0395], ["Ge", 0.6334, 0.3756, 0.0425], ["Ge", 0.8924, 0.1364, 0.0457], ["Ge", 0.6393, 0.8697, 0.0386], ["Ge", 0.8868, 0.6455, 0.0378], ["Ge", 0.0536, 0.2295, 0.0038], ["Ge", 0.2513, 0.0118, 0.9994], ["Ge", 0.995, 0.8057, 0.9914], ["Ge", 0.2924, 0.4752, 0.9977], ["Ge", 0.4895, 0.2536, 0.0045], ["Ge", 0.7854, 0.0046, 0.0016], ["Ge", 0.5379, 0.7306, 0.9897], ["Ge", 0.7468, 0.5189, 0.0004], ["O", 0.0975, 0.9022, 0.7764], ["Si", 0.8808, 0.6578, 0.5928], ["N", 0.1137, 0.029, 0.708], ["O", 0.3006, 0.8918, 0.6397], ["Si", 0.1954, 0.6554, 0.8295], ["N", 0.1078, 0.1219, 0.5325], ["N", 0.8932, 0.0843, 0.6825], ["O", 0.4658, 0.6724, 0.5897], ["Si", 0.608, 0.949, 0.5126], ["Si", 0.5314, 0.3461, 0.6356], ["N", 0.6081, 0.6135, 0.6537], ["Si", 0.9228, 0.6355, 0.4965], ["O", 0.1252, 0.6158, 0.8704], ["N", 0.8802, 0.7771, 0.8102], ["N", 0.2186, 0.8564, 0.4838], ["Si", 0.477, 0.6028, 0.6335], ["Si", 0.2688, 0.1525, 0.8504], ["Si", 0.8502, 0.9352, 0.6816], ["Si", 0.7436, 0.4417, 0.5781], ["O", 0.9813, 0.2921, 0.4924], ["Si", 0.143, 0.9146, 0.8234], ["Si", 0.4273, 0.6406, 0.7915], ["Si", 0.4331, 0.1755, 0.6932], ["N", 0.1231, 0.1238, 0.4537], ["N", 0.3075, 0.0803, 0.5822], ["Si", 0.3944, 0.108, 0.5324], ["Si", 0.3556, 0.4151, 0.844], ["Si", 0.5035, 0.8079, 0.5791], ["Si", 0.9098, 0.8404, 0.8576], ["N", 0.3934, 0.3633, 0.9791], ["N", 0.9102, 0.0633, 0.7641], ["N", 0.6969, 0.9326, 0.6858], ["O", 0.8366, 0.3639, 0.5504], ["O", 0.9285, 0.7281, 0.8874], ["N", 0.4967, 0.0468, 0.6712], ["O", 0.3532, 0.9454, 0.9637], ["N", 0.81, 0.6252, 0.7605], ["N", 0.2263, 0.16, 0.8985], ["N", 0.2854, 0.1864, 0.6782], ["Si", 0.676, 0.1172, 0.8375], ["N", 0.6384, 0.9658, 0.839], ["Si", 0.9235, 0.6288, 0.7983], ["Si", 0.4588, 0.8793, 0.9403], ["N", 0.089, 0.6442, 0.789], ["N", 0.6096, 0.6012, 0.4606], ["N", 0.1324, 0.6449, 0.6992], ["Si", 0.6015, 0.3424, 0.8061], ["N", 0.9066, 0.9306, 0.9718], ["Si", 0.9198, 0.1847, 0.7938], ["O", 0.7192, 0.9946, 0.608], ["O", 0.8374, 0.4149, 0.9727], ["O", 0.4762, 0.2305, 0.614], ["Si", 0.8475, 0.1595, 0.7237], ["N", 0.4954, 0.8996, 0.4782], ["Si", 0.5924, 0.9083, 0.7265], ["N", 0.8226, 0.533, 0.6125], ["N", 0.5761, 0.9647, 0.9244], ["N", 0.9207, 0.2738, 0.7477], ["N", 0.3746, 0.6337, 0.6715], ["Si", 0.5081, 0.7278, 0.8727], ["Si", 0.9841, 0.6001, 0.8807], ["Si", 0.2833, 0.9233, 0.5909], ["N", 0.6412, 0.4038, 0.7618], ["N", 0.2057, 0.565, 0.617], ["N", 0.2463, 0.3172, 0.609], ["N", 0.519, 0.9751, 0.7691], ["O", 0.1975, 0.0442, 0.8265], ["O", 0.646, 0.1577, 0.8846], ["O", 0.5835, 0.4112, 0.929], ["N", 0.9609, 0.9251, 0.6417], ["O", 0.5302, 0.0639, 0.5324], ["O", 0.5136, 0.5964, 0.8917], ["N", 0.7576, 0.0896, 0.9533], ["N", 0.2575, 0.3053, 0.83], ["N", 0.0581, 0.6387, 0.4666], ["Si", 0.281, 0.46, 0.5967], ["Si", 0.6198, 0.981, 0.6441], ["N", 0.022, 0.24, 0.8273], ["N", 0.9043, 0.8614, 0.7251], ["Si", 0.8156, 0.7853, 0.7616], ["N", 0.3083, 0.0402, 0.4988], ["N", 0.1407, 0.1096, 0.9774], ["N", 0.7077, 0.1977, 0.7201], ["O", 0.4343, 0.4601, 0.6187], ["Si", 0.1155, 0.6055, 0.9467], ["O", 0.386, 0.3755, 0.8916], ["N", 0.9109, 0.5348, 0.84], ["Si", 0.9982, 0.8674, 0.5952], ["N", 0.4572, 0.4461, 0.4852], ["N", 0.3752, 0.8601, 0.5546], ["Si", 0.1374, 0.3018, 0.8002], ["Si", 0.1402, 0.0853, 0.5808], ["O", 0.2256, 0.7975, 0.8319], ["Si", 0.752, 0.8773, 0.5793], ["N", 0.6659, 0.3862, 0.6201], ["Si", 0.3441, 0.3722, 0.512], ["N", 0.2395, 0.5374, 0.9524], ["Si", 0.9381, 0.393, 0.9374], ["N", 0.8876, 0.4963, 0.4776], ["N", 0.5209, 0.3048, 0.6863], ["Si", 0.2307, 0.1319, 0.7247], ["Si", 0.671, 0.9091, 0.8863], ["O", 0.0037, 0.7257, 0.6036], ["N", 0.5175, 0.2027, 0.9507], ["N", 0.0953, 0.7445, 0.9565], ["O", 0.6417, 0.7705, 0.8845], ["Si", 0.8644, 0.9032, 0.5025], ["N", 0.1509, 0.2167, 0.7565], ["O", 0.911, 0.6257, 0.5451], ["O", 0.0943, 0.4137, 0.7706], ["Si", 0.5826, 0.875, 0.8017], ["Si", 0.713, 0.5113, 0.6492], ["N", 0.5898, 0.1919, 0.8027], ["N", 0.3251, 0.5658, 0.8269], ["N", 0.9974, 0.9551, 0.4818], ["O", 0.7438, 0.539, 0.8962], ["Si", 0.5822, 0.5177, 0.5035], ["N", 0.6257, 0.8456, 0.5507], ["N", 0.3218, 0.6812, 0.7546], ["N", 0.6414, 0.6126, 0.9679], ["O", 0.4794, 0.4037, 0.8197], ["N", 0.8797, 0.3427, 0.8917], ["Si", 0.3515, 0.226, 0.5911], ["Si", 0.8757, 0.0165, 0.9276], ["Si", 0.3561, 0.8968, 0.5018], ["O", 0.4157, 0.8053, 0.9], ["Si", 0.1046, 0.2269, 0.4962], ["N", 0.4724, 0.8299, 0.7049], ["Si", 0.2261, 0.6122, 0.6631], ["N", 0.5324, 0.6136, 0.75], ["O", 0.7026, 0.3875, 0.8376], ["N", 0.4986, 0.7506, 0.8209], ["N", 0.8202, 0.1632, 0.8333], ["N", 0.0877, 0.3364, 0.6824], ["N", 0.134, 0.9311, 0.5811], ["N", 0.7388, 0.9794, 0.492], ["Si", 0.6803, 0.5427, 0.7439], ["Si", 0.0288, 0.0506, 0.6625], ["Si", 0.1505, 0.004, 0.494], ["O", 0.2989, 0.4649, 0.547], ["Si", 0.9252, 0.2132, 0.8686], ["N", 0.8884, 0.8969, 0.5561], ["Si", 0.4344, 0.6869, 0.7166], ["N", 0.9978, 0.5297, 0.9264], ["Si", 0.6521, 0.3322, 0.7154], ["Si", 0.8585, 0.3629, 0.5013], ["N", 0.3884, 0.2541, 0.5408], ["Si", 0.8041, 0.4471, 0.8639], ["Si", 0.6198, 0.5456, 0.9206], ["N", 0.0965, 0.1401, 0.6268], ["Si", 0.4657, 0.1079, 0.7862], ["O", 0.7507, 0.2914, 0.4798], ["Si", 0.1731, 0.2588, 0.6518], ["Si", 0.4284, 0.9075, 0.6628], ["O", 0.0331, 0.9105, 0.8546], ["O", 0.7787, 0.7571, 0.605], ["N", 0.7202, 0.4652, 0.6987], ["N", 0.5241, 0.879, 0.6239], ["Si", 0.46, 0.3389, 0.9321], ["N", 0.837, 0.7552, 0.482], ["N", 0.6548, 0.5066, 0.5442], ["N", 0.2289, 0.3125, 0.4826], ["N", 0.9752, 0.1138, 0.9059], ["Si", 0.0595, 0.3225, 0.7313], ["Si", 0.621, 0.1111, 0.9308], ["N", 0.675, 0.8319, 0.762], ["Si", 0.1099, 0.1662, 0.9281], ["O", 0.3974, 0.1129, 0.8309], ["Si", 0.0101, 0.965, 0.744], ["Si", 0.1744, 0.6566, 0.7463], ["N", 0.8198, 0.9294, 0.8888], ["N", 0.3814, 0.1442, 0.7433], ["N", 0.0429, 0.2944, 0.9525]]}, "definitions": "The barrier for holes is the channel's valence edge less the insulator's, and that for electrons is the insulator's conduction edge less the channel's. By our own rule, the glass's valence edge passes over one filled level for every 20 anions, which in oxides usually puts it 0.2 to 0.7 eV under the highest, and with nitrogen can put it further. Its conduction edge passes over up to as many empty levels that are spread over fewer than ten atoms.", "notes_on_the_results": {"why_null": "Most of this design's stacks have no gap, so charge can cross their interfaces and pin the line-up. The mean barriers are left null, as are those of each stack with no gap."}, "run_times": ["r²SCAN and HSE06 on the channel's crystal in our DFT code (8 atoms): 44 s on 16 vCPUs (Intel Xeon).", "melt, quench and vibrations of the glass with PET-MAD, 6 runs (129 atoms): 2,822 to 3,154 s each on 4 vCPUs (AMD EPYC).", "r²SCAN relaxation of the glass in our DFT code, 5 runs (129 atoms): 83 to 142 s each on 16 vCPUs (AMD EPYC, Intel Xeon).", "levels of the glass in our DFT code, once with HSE06 and twice with dielectric-dependent PBE0, 5 runs (129 atoms): 141 to 441 s each on 16 vCPUs (AMD EPYC, Intel Xeon).", "r²SCAN relaxation of the glass in our DFT code, with no result: 363 s on 16 vCPUs (Intel Xeon).", "melt and quench of the insulator on the channel with PET-MAD, 10 runs (261 atoms): 1,323 to 1,493 s each on 16 vCPUs (AMD EPYC).", "r²SCAN relaxation of the stack in our DFT code, 10 runs (261 atoms): 230 to 842 s each on 16 vCPUs (AMD EPYC, Intel Xeon)."]}